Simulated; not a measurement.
{"formula": "CaGa4O7", "space_group": "C2/c", "property": "barrier to an ion's migration", "of": {"ion": "Ca", "charge": 2, "mechanism": "vacancy", "path": "the easiest"}, "method": {"name": "r²SCAN in a supercell, on paths from nudged elastic bands in the learned potential PET-MAD", "program": "The DFT code, with UPET 0.3.1 and ASE 3.30 for the paths", "known_error": "For doubly charged ions in crystals without moments we have compared only four barriers with measurements, which plain r²SCAN missed by 0.1 to 0.3 eV, three of them too low; the highest of those barriers is about 2.7 eV."}, "notes": ["The barrier is the least energy, above the lowest form of one isolated vacancy, at which the hops that were found join into an endless path. The energy to make the vacancy, its binding to other defects, and zero-point motion are left out.", "The supercell has 48 atoms and repeats every 8.7 Å, with the crystal's lattice held. The vacancy is made by removing Ca²⁺, against a uniform background charge, so no polaron goes with it.", "The potential's own figures and the size corrections come from structures that the learned potential PET-MAD relaxed and DFT didn't. The potential was trained on r²SCAN, and has no notion of charge.", "Each energy has its own size correction, for the strain between the defect and its periodic copies, which the potential finds in a cell of 288 atoms. By a sum over point charges, the charge's interaction with its copies makes the barrier too high by about 1.6 eV divided by the static permittivity, which wasn't calculated.", "The search follows a limited number of forms and hops, and can miss a lower path.", "Fixed settings of the search for hops, unless a run says otherwise: BFGS relaxes the defect's forms to 0.015 eV/Å or for 150 steps, whichever comes first. Each hop is first relaxed halfway along, in up to 5 of the roomiest ways past the atoms in between. Only hops that may bear on a barrier, and a few more, get a band, by one of those ways. Another way gets one only if its middle lies below that band's top, so a lower way can be missed. A band starts with 5 to 9 images between its ends, and has springs of 1 eV/Å² and the improved tangent. FIRE moves it to 0.3 eV/Å or for 25 steps, and then, with its top image climbing and looser limits for the others, to 0.04 eV/Å or for 80 steps. A band that passes a resting place is split there. A top image that hasn't settled is then moved on its own, by BFGS. A hop is given up if its ends relax to other places, if over 0.12 eV/Å is left on its top image, or if an atom jumps over 2.2 Å between images. In a larger cell BFGS relaxes each form and saddle to 0.01 eV/Å or for 110 steps, with a saddle kept from moving along its band. Any band still running 120 minutes into the search is stopped, and so is any relaxation at 180 minutes.", "Fixed settings of DFT's correction of a hop: it takes up to 10 quasi-Newton steps, which start from the potential's force constants and move no atom over 0.2 Å. They end once the next is predicted to change the energy by under 0.02 eV, or 0.06 after the last that is allowed, and that change is added. A saddle whose first forces reach 0.15 eV/Å (rms) is also tested by a step off it, if any step is left.", "The remaining notes are on the crystal's structure and ground state.", "The gap in r²SCAN is typically 20 to 30% too narrow, by our tests."], "caution": "Some of these results are doubtful; see the notes after them.", "structure": {"cell": {"a": 13.113, "b": 9.119, "c": 5.617, "beta": 104.78}, "sites": [["Ca", "4e", 0, 0.2066, 0.25], ["Ga", "8f", 0.121, 0.4365, 0.7447], ["Ga", "8f", 0.16, 0.0852, 0.8134], ["O", "4e", 0, 0.464, 0.25], ["O", "8f", 0.1136, 0.25, 0.6355], ["O", "8f", 0.1141, 0.0659, 0.0935], ["O", "8f", 0.1929, 0.4384, 0.0801]], "relaxed_in": "r²SCAN", "starting_structure": "a measured one from the Crystallography Open Database"}, "values": {"barrier_eV": 3.33, "path_crosses_the_crystal": "along c", "hops_calculated_in_DFT": [{"between": "two Ca sites", "length_Å": 4.7, "direction": "in the bc plane", "saddle_above_the_lowest_form_eV": 3.33}, {"between": "two Ca sites", "length_Å": 5.62, "direction": "along c", "saddle_above_the_lowest_form_eV": 3.73}], "neighbours_of_the_moving_ion": {"at_the_limiting_saddle": "4 O at 2.17 to 2.41 Å and 4 Ga at 2.82 to 2.97 Å", "nearest_other_atom_there": "O at 2.95 Å", "nearest_O_there_had_they_not_moved": "1.57 to 2.73 Å", "nearest_O_when_it_is_on_its_lattice_site": "5 at 2.31 to 2.35 Å"}, "size_correction_in_the_barrier_eV": 0.23, "by_the_learned_potential_alone": {"barrier_eV": 3.27, "energies_along_the_limiting_hop_without_size_correction_eV": [0.01, 0.3, 1.05, 1.92, 2.63, 3.04, 2.6, 1.89, 1.03, 0.28, 0.0], "limiting_hop_bows_by_Å": 0.2}}, "ground_state": {"method": "r²SCAN", "program": "dft", "energy_above_hull_meV_per_atom": 0, "magnetic_order": "none"}, "notes_on_the_results": {"notes": ["On the potential's vacancy and saddle, r²SCAN found forces of 0.31 eV/Å (rms). Relaxing them in r²SCAN moved atoms by up to 0.15 Å. That took 2 steps for the vacancy and 2 steps for the saddle.", "Of 3 candidate hops, the potential has a finished band for 2. Those with no finished band include one of 6.04 Å in the bc plane, whose roughly relaxed middle lies at 4.17 eV.", "No barrier is given for all three directions, since Ca's sites don't join up in all three directions by hops of up to 6.2 Å, the longest that the search follows in so small a supercell.", "The potential's own barrier is rough, as any over 3 eV is, since a potential learns few cells that are so squeezed.", "In the supercell the potential has 3.04 eV for the saddle that limits its own easiest path, and on the same structures, with no atom moved, a second potential, PET-OMat, has 2.97 eV."]}, "run_times": {"this_property": ["The learned potential PET-MAD, relaxations and nudged elastic bands for a vacancy's hops, then single points of the smaller cell in PET-OMat (47 atoms, at least 2 paths, minima and saddles relaxed again with 287 atoms): 7.9 min on 16 vCPUs (AMD EPYC).", "The learned potential PET-MAD, finite-difference Hessian to precondition DFT's steps, 3 runs (47 atoms): 40 to 41 s each on 4 vCPUs (AMD EPYC), summing to 2.0 min.", "r²SCAN single point, 11 runs (47 atoms, 1 k-point, charged cell): 9 to 15 s each on 4 vCPUs (AMD EPYC), summing to 2.1 min.", "Together these used 2.4 vCPU-hours."]}}